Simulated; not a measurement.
{"formula": "NaTlCl3", "space_group": "R3", "property": "relaxed structure and formation energy", "method": {"name": "r²SCAN+rVV10", "program": "our DFT code"}, "notes": ["A learned potential took the relaxation's first steps, and DFT finished it. No distortion of lower symmetry was looked for, except any that an order of spins or orbitals brings, so the crystal may be unstable against one.", "The values with spin–orbit coupling rest on a further run, with no atom moved. All the others leave it out. In our tests on six compounds, our DFT code and VASP differed by 0.01 eV per atom on average in the coupling's effect on the formation energy.", "The hull is built from a list of measured and predicted phases of these elements, in the same method. Most of those were relaxed by a learned potential and then loosely by DFT, which in a few left the potential's cell as it was.", "Without spin–orbit coupling, which lowers free atoms of Tl, Pb, Bi and Po, the cohesive energy is too high.", "A label such as Na1 counts that element's sites, in the structure's order.", "The formation energy is relative to bcc Na, hcp Tl and Cl₂ molecules.", "Our list of phases has no other structure of this formula, so none was compared.", "The gap of a halide in r²SCAN+rVV10 is typically 25 to 35% too narrow, by our tests."], "structure": {"cell": {"a": 7.017, "c": 19.21}, "sites": [["Na", "3a", 0, 0, 0], ["Na", "3a", 0, 0, 0.4816], ["Tl", "3a", 0, 0, 0.1981], ["Tl", "3a", 0, 0, 0.6743], ["Cl", "9b", 0.0058, 0.3176, 0.7458], ["Cl", "9b", 0.0193, 0.6049, 0.2533]], "relaxed_in": "r²SCAN+rVV10", "before_relaxation": {"source": "a calculated one from the Alexandria database", "space_group": "R3", "cell": {"a": 7.193, "c": 19.752}, "sites": [["Na", "3a", 0, 0, 0], ["Na", "3a", 0, 0, 0.4857], ["Tl", "3a", 0, 0, 0.1985], ["Tl", "3a", 0, 0, 0.6797], ["Cl", "9b", 0.0088, 0.317, 0.7491], ["Cl", "9b", 0.0284, 0.6221, 0.2598]]}}, "values": {"formation_energy_eV_per_atom": -1.465, "energy_above_hull_meV_per_atom": 27, "cohesive_energy_eV_per_atom": 2.95, "band_gap_eV": 2.14, "gap_is_direct": false, "least_direct_gap_eV": 2.22, "density_g_per_cm3": 4.06, "volume_Å3_per_atom": 27.31, "magnetic_order": "none", "formation_energy_with_spin_orbit_eV_per_atom": -1.438, "band_gap_with_spin_orbit_eV": 2.14, "least_direct_gap_with_spin_orbit_eV": 2.22, "dimensions_of_bonding": 3, "is_polar": true, "nearest_neighbours_Å": {"Tl–Cl": 2.6, "Na–Cl": 2.72}, "neighbours": {"Na1": "6 Cl (3 at 2.72 and 3 at 2.82 Å) [NaCl₆ octahedron, angles 79 to 98°]", "Na2": "6 Cl (3 at 2.77 and 3 at 2.86 Å) [NaCl₆ octahedron, angles 76 to 99°]", "Tl1": "6 Cl (3 at 3.03 and 3 at 3.30 Å) [TlCl₆ octahedron, angles 77 to 108°]", "Tl2": "6 Cl (3 at 2.60 and 3 at 2.63 Å) [TlCl₆ octahedron, angles 83 to 98°]", "Cl1": "2 Tl at 2.60 and 3.30 Å and 2 Na at 2.77 and 2.82 Å", "Cl2": "2 Tl at 2.63 and 3.03 Å and 2 Na at 2.72 and 2.86 Å"}, "shortest_distances_of_other_pairs_Å": {"Na–Tl": 3.7}, "lowest_mixture_of_other_formulas": [{"formula": "Na3TlCl6", "space_group": "P-31c", "share_of_atoms": 0.667, "formation_energy_eV_per_atom": -1.665, "structure_is_by_analogy": true}, {"formula": "Tl2Cl3", "space_group": "Pnma", "share_of_atoms": 0.333, "formation_energy_eV_per_atom": -1.147, "structure_is_from": "the Materials Project"}], "energy_above_that_mixture_meV_per_atom": 27}, "notes_on_the_results": {"notes": ["Through its 6 Cl, each Na shares a face with 1 Tl, edges with 3 Tl, and corners with 6 Na (Na–Cl–Na 124 to 150°) and 3 Tl. Through its 6 Cl, each Tl shares a face with 1 Na, edges with 3 Na, and corners with 3 Na and 6 Tl (Tl–Cl–Tl 119 to 135°).", "The relaxed crystal is itself among the listed phases, one from Alexandria.", "No moments survive from a start with parallel spins.", "The band gap is indirect, from a point near k = (0.03, 0.29, 1.26) to the zone-boundary point k = (0, 0, 1.5). The least direct gap lies at the zone-boundary point k = (0, 0, 1.5). Here k is in the reciprocal axes of the conventional cell."], "on_the_method": {"known_error": "On compounds with a large volume per atom in our tests, it missed measured formation enthalpies by 0.06 eV per atom and volumes by 1.7% on average. Its competing phases and elements may have used any of our builds. Put on one zero, their energies agreed within 0.13 meV per atom in nine of ten, but about one magnetic run in fifty ended in another state."}}, "run_times": {"relaxation_and_ground_state": ["The learned potential PET-MAD, first guess at the structure, which DFT may not use (10 atoms): 14 s on 4 vCPUs (AMD EPYC).", "Our DFT code, r²SCAN+rVV10 single point, 2 runs (10 atoms): 8 s (50 k-points, spin-polarised) and 12 s (25 k-points) on 4 vCPUs.", "Our DFT code, r²SCAN+rVV10 relaxation, 2 runs (10 atoms): 8 s (162 k-points, 2 steps) and 10 s (50 k-points, 11 steps) on 16 vCPUs.", "Our DFT code, r²SCAN+rVV10 single point with band energies, 2 runs (10 atoms, 50 k-points): 16 s (bands at 41 k-points) and 29 s (bands at 26 k-points) on 4 vCPUs (Intel Xeon).", "Our DFT code, r²SCAN+rVV10+SOC single point with band energies (10 atoms, 25 k-points, bands at 9 k-points): 13 s on 16 vCPUs (Intel Xeon).", "Together these used 14 vCPU-minutes."]}}